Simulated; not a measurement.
{"material": "amorphous Hf₅₈Zr₄₂ oxynitride with 35% N", "family": "amorphous high-κ oxides", "design": {"base": "Hf", "second": "Zr", "second_percent": 42, "third": null, "third_percent": 0, "fourth": null, "fourth_percent": 0, "nitrogen": 35}, "nominal_atomic_percent": {"Hf": 21.46, "N": 22.05, "O": 40.94, "Zr": 15.54}, "method": "The learned potential PET-MAD-S 1.6 cooled 6 melts of about 100 atoms (starting temperature 4400 to 4500 K) at 97 to 300 K/ps, with its pressure corrected to DFT's, to 45% of their starting temperature, and then to 300 K in a few ps. r²SCAN+rVV10 then relaxed each glass's atoms and volume at 0 K. Springs kept the hot anions from pairing. So fast a quench leaves more disorder than a real glass has, and the composition may really crystallise or unmix. VASP then calculated the cells in r²SCAN+rVV10 at one k-point, without spin. A cell counts as relaxed if no force is over 0.15 eV/Å. A learned potential proposes how the ions follow a strain or a field, and directions in which it slides are pinned. That can leave one cell's modulus a fifth too high. The moduli are Voigt's averages, an upper bound. Neighbours are counted within 1.32 times the cation's usual distance to its three nearest anions, and their means are over the cations. The mean bond length averages each kind of bond's median. The formation energy is from the elements' crystals and molecules, whose runs had their own cutoff and k-meshes, with no correction. The electrons' responses are plain r²SCAN's. The spectrum is of independent electrons on a finer mesh, with the empty bands raised by HSE06's shift. Tauc's line is fitted where α is 30,000 to 200,000 per cm, and no gap is given where it ends well below the cells' lowest transitions. The index is at 633 nm, from ε∞ in a finite field, with that spectrum's dispersion.", "check_against_measurements": {"summary": "Against measurements on dense films and bulk glasses of oxides and oxynitrides, this method's mean error, and its root-mean-square error in a change, were: density 1% low and 5% (45 cases); Young's modulus 18% low and 21% (29 cases); index 1% high and 3% (34 cases); dielectric constant κ 3% low and 37% (76 cases); Tauc gap 13% low and 23% (31 cases, and 1 with no value). Over amorphous materials of all sorts, they were 1% high and 2% for 50 bond lengths, and 1% high and 13% for 53 coordination numbers. No formation energy or thermal conductivity was compared.", "properties": {"density": {"bar": "met", "least_change_taken_as_resolved": "12%"}, "Young's modulus": {"bar": "missed, with an error in a change of 21% (23% among films), against a bar of 11% and 64% for predicting no change", "least_change_taken_as_resolved": "26%"}, "refractive index": {"bar": "missed, with an error in a change of 4.1% among films, against a bar of 3.5% and 19% for predicting no change", "least_change_taken_as_resolved": "7%"}, "dielectric constant κ": {"bar": "missed, with an error in a change of 37% (45% among films), against a bar of 15% and 90% for predicting no change", "least_change_taken_as_resolved": "57%"}, "Tauc gap": {"bar": "missed, with an error in a change of 23%, against a bar of 9% and 39% for predicting no change", "least_change_taken_as_resolved": "26%"}, "mean bond length": {"bar": "missed, with an error in a change of 2.7% among films, against a bar of 2% and 22% for predicting no change", "least_change_taken_as_resolved": "4%"}, "mean coordination number": {"bar": "missed, with an error in a change of 13% (15% among films), against a bar of 10% and 69% for predicting no change", "least_change_taken_as_resolved": "17%"}}}, "known_limit": "In the comparison with measurements, five of nine films with much La or Zr had a calculated κ of 1.6 to 1.8 times the measured one, though two of LaLuO₃ had a third too little. So a rise in κ that comes from adding either may not be real.", "density_g_per_cm3": {"mean": 8.156, "standard_error": 0.099, "cells": 6}, "youngs_modulus_gpa": {"mean": 158.43, "standard_error": 10.661, "cells": 6}, "refractive_index": {"mean": 2.425, "standard_error": 0.009, "cells": 4}, "static_dielectric_constant": {"mean": 25.389, "standard_error": 0.822, "cells": 4}, "tauc_gap_ev": {"mean": 3.32, "standard_error": 0.08, "cells": 4}, "mean_coordination": {"mean": 6.126, "standard_error": 0.089, "cells": 6}, "mean_bond_length_angstrom": {"mean": 2.139, "standard_error": 0.005, "cells": 6}, "formation_energy_ev_per_atom": {"mean": -2.961, "standard_error": 0.015, "cells": 6}, "reuss_lower_bound_on_youngs_modulus_gpa": 133.685, "neighbours": {"Hf": {"N": {"number": 2.333, "median_distance_angstrom": 2.138}, "O": {"number": 3.736, "median_distance_angstrom": 2.119}}, "N": {"Hf": {"number": 2.28, "median_distance_angstrom": 2.138}, "Zr": {"number": 1.644, "median_distance_angstrom": 2.158}}, "O": {"Hf": {"number": 1.959, "median_distance_angstrom": 2.119}, "Zr": {"number": 1.463, "median_distance_angstrom": 2.156}}, "Zr": {"N": {"number": 2.333, "median_distance_angstrom": 2.158}, "O": {"number": 3.871, "median_distance_angstrom": 2.156}}}, "spectrum": {"note": "Near and below the gap it includes the defect states that so fast a quench leaves.", "photon_energy_ev": [2.3, 2.8, 3.3, 3.8, 4.3, 4.8, 5.3, 5.8, 6.3], "epsilon_2": [0.0, 0.0, 0.038, 0.402, 1.443, 2.86, 4.176, 5.043, 5.583]}, "notes_on_the_results": {"remarks": ["1 of the 6 melts showed Bragg peaks at first, and ended amorphous only when cooled again, faster.", "HSE06's highest filled and lowest empty levels at Γ, which may be a defect's, lie 3.21, 3.27, 3.33, 3.32 eV apart in the cells. It puts the six levels on each side of the gap 0.84 eV further apart, on average, than r²SCAN does.", "Tauc's line is fitted to the cells' mean r²SCAN spectrum of independent electrons, raised by that much, where α is 30,000 to 200,000 cm⁻¹. α first reaches 10,000 cm⁻¹ at 3.55 eV and 100,000 cm⁻¹ at 4.30 eV.", "The cells' own indices are 2.405, 2.437, 2.442, 2.416, and those cells' mean density is 8.092 g/cm³."]}, "run_times": ["melt and quench on the learned potential PET-MAD-S 1.6 (with VASP's single points, to correct its pressure), 6 runs (100 atoms): 2,975 to 8,507 s each on 4 vCPUs (AMD EPYC, Intel Xeon).", "r²SCAN+rVV10 relaxation in VASP, 6 runs (100 atoms): 382 to 1,646 s each on 16 vCPUs (AMD EPYC, Intel Xeon).", "r²SCAN response to a field in VASP, 4 runs (100 atoms): 1,840 to 3,181 s each on 16 vCPUs (AMD EPYC).", "r²SCAN+rVV10 force constants in VASP, 4 runs (100 atoms): 561 to 1,147 s each on 16 vCPUs (AMD EPYC, Intel Xeon).", "r²SCAN+rVV10 elastic constants in VASP, 6 runs (100 atoms): 847 to 4,315 s each on 16 vCPUs (AMD EPYC, Intel Xeon).", "HSE06 levels in VASP, 4 runs (100 atoms): 235 to 315 s each on 16 vCPUs (AMD EPYC).", "r²SCAN optical spectrum in VASP, 4 runs (100 atoms): 586 to 1,184 s each on 16 vCPUs (AMD EPYC, Intel Xeon)."]}